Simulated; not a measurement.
{"formula": "V2RhC", "space_group": "R3m", "property": "relaxed structure and formation energy", "method": {"name": "r²SCAN", "program": "dft", "known_error": "On alloys and other crystals with few anions or none in our tests, it missed measured formation enthalpies by 0.05 eV per atom and volumes by 1.5% on average. Its competing phases and elements may have used any of our builds. Put on one zero, their energies agreed within 0.13 meV per atom in nine of ten, but about one magnetic run in fifty ended in another state."}, "notes": ["A learned potential took the relaxation's first steps, and DFT finished it. No distortion of lower symmetry was looked for, except any that an order of spins or orbitals brings, so the crystal may be unstable against one.", "The hull is built from a list of measured and predicted phases of these elements, in the same method. Most of those were relaxed by a learned potential and then loosely by DFT, which in a few left the potential's cell as it was.", "In our tests the cohesive energies of 22 transition metals missed by 0.4 eV per atom on average, and a compound carries its elements' errors in proportion.", "The states at the Fermi level are averaged over about 0.1 eV.", "A label such as V1 counts that element's sites, in the structure's order.", "The formation energy is relative to bcc V, fcc Rh and graphite."], "values": {"formation_energy_eV_per_atom": -0.533, "energy_above_hull_meV_per_atom": 28, "cohesive_energy_eV_per_atom": 6.13, "band_gap_eV": 0.0, "states_at_fermi_level_per_eV_per_atom": 0.66, "unenhanced_sommerfeld_coefficient_mJ_per_K2_per_mol_of_atoms": 1.55, "density_g_per_cm3": 7.92, "volume_Å3_per_atom": 11.37, "magnetic_order": "none", "dimensions_of_bonding": 3, "is_polar": true, "nearest_neighbours_Å": {"V–C": 2.0, "V–Rh": 2.64}, "neighbours": {"V1": "3 C at 2.00 Å, 3 Rh at 2.64 Å and 9 V (3 at 2.80 and 6 at 2.85 Å)", "V2": "3 C at 2.00 Å, 3 Rh at 2.69 Å and 9 V (3 at 2.80 and 6 at 2.85 Å)", "Rh": "6 V (3 at 2.64 and 3 at 2.69 Å) and 6 Rh at 2.85 Å", "C": "6 V at 2.00 Å [CV₆ octahedron]"}, "lowest_mixture_of_other_formulas": [{"formula": "V6C5", "space_group": "P3_112", "share_of_atoms": 0.55, "formation_energy_eV_per_atom": -0.662, "structure_is_from": "the Materials Project"}, {"formula": "VRh", "space_group": "Cmmm", "share_of_atoms": 0.35, "formation_energy_eV_per_atom": -0.442, "structure_is_from": "the Materials Project"}, {"formula": "VRh3", "space_group": "P6_3/mmc", "share_of_atoms": 0.1, "formation_energy_eV_per_atom": -0.424, "structure_is_from": "the Materials Project"}], "energy_above_that_mixture_meV_per_atom": 28}, "structure": {"cell": {"a": 2.853, "c": 19.343}, "sites": [["V", "3a", 0, 0, 0], ["V", "3a", 0, 0, 0.2164], ["Rh", "3a", 0, 0, 0.44], ["C", "3a", 0, 0, 0.6081]], "relaxed_in": "r²SCAN", "before_relaxation": {"source": "a calculated one from the Alexandria database", "space_group": "R3m", "cell": {"a": 2.872, "c": 19.551}, "sites": [["V", "3a", 0, 0, 0], ["V", "3a", 0, 0, 0.2173], ["Rh", "3a", 0, 0, 0.4404], ["C", "3a", 0, 0, 0.6084]]}}, "notes_on_the_results": {"notes": ["Through its 3 C, each V shares edges with 3 V, and corners with 9 V (V–C–V 91 to 180°). That count leaves out Rh.", "The VRh₃ in the mixture lies 9 meV per atom below a measured form, which is in space group Pm-3m (COD 1523066).", "Another structure of this formula, one from Alexandria in space group R-3m, lies 3 meV per atom below the crystal, which counts as a tie, and has nearly the same volume.", "No lower state came from starting with parallel or opposed spins."]}, "run_times": {"relaxation_and_ground_state": ["The learned potential PET-OMat, first guess at the structure, which DFT may not use (4 atoms): 11 s on 4 vCPUs (AMD EPYC).", "r²SCAN single point, 13 runs: from 7 s (4 atoms, 784 k-points, light settings) to 37 s (8 atoms, 392 k-points, spin-polarised, light settings) on 4 vCPUs (Intel Xeon), summing to 4.5 min.", "r²SCAN relaxation (4 atoms, 1,024 k-points, 6 steps): 14 s on 4 vCPUs (Intel Xeon).", "r²SCAN relaxation (4 atoms, 6,125 k-points, 4 steps): 24 s on 16 vCPUs (Intel Xeon).", "r²SCAN single point with band energies (4 atoms, 968 k-points, bands at 525 k-points): 22 s on 4 vCPUs (Intel Xeon).", "Together these used 27 vCPU-minutes."]}}